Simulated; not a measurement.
{"formula": "SrCuH3", "space_group": "Cmc2_1", "property": "electric field gradients and quadrupole couplings", "method": {"name": "r²SCAN", "program": "dft", "known_error": "In our tests on 74 crystals, 83 quadrupole couplings of various elements lay typically 10% from the measured ones, and within 25% four times in five, though small ones can be far off."}, "notes": ["The gradients are for atoms at rest. Vzz is the tensor's principal value of largest size. A coupling is the size of eQVzz/h, for the isotope's tabulated quadrupole moment Q (Stone, IAEA, INDC(NDS)-0833, 2021). A site's number counts its element's sites in the structure's order.", "Our tests had no ²H.", "The remaining notes are on the crystal's structure and ground state.", "The gap in r²SCAN is typically 20 to 30% too narrow, by our tests."], "values": {"sites": {"Sr": {"Vzz_1e21_V_per_m2": 3.91, "asymmetry": 0.15, "isotope": "87Sr", "quadrupole_coupling_size_MHz": 28.8, "highest_NQR_line_MHz": 4.79}, "Cu": {"Vzz_1e21_V_per_m2": 0.97, "asymmetry": 0.61, "Vzz_axis": "along c (towards a neighbouring H)", "isotope": "63Cu", "quadrupole_coupling_size_MHz": 5.14, "highest_NQR_line_MHz": 2.72}, "H1": {"Vzz_1e21_V_per_m2": 0.56, "asymmetry": 0.71, "isotope": "2H", "quadrupole_coupling_size_MHz": 0.039, "highest_NQR_line_MHz": 0.036}, "H2": {"Vzz_1e21_V_per_m2": 0.62, "asymmetry": 0.12, "isotope": "2H", "quadrupole_coupling_size_MHz": 0.043, "highest_NQR_line_MHz": 0.034}}}, "structure": {"cell": {"a": 4.941, "b": 11.01, "c": 4.537}, "sites": [["Sr", "4a", 0, 0.1446, 0], ["Cu", "4a", 0, 0.4318, 0.0426], ["H", "4a", 0, 0.4315, 0.4093], ["H", "8b", 0.2415, 0.1548, 0.4892]], "relaxed_in": "r²SCAN", "starting_structure": "a calculated one from the Alexandria database"}, "ground_state": {"method": "r²SCAN", "program": "dft", "energy_above_hull_meV_per_atom": 10, "magnetic_order": "none"}, "notes_on_the_results": {"notes": ["By Löwdin's projections, Cu's d orbitals hold 9.73 electrons, and dxy + dx²−y² − (dxz + dyz)/2 − dz² is −0.03, with z along the axis of Vzz. These counts move charge from anions to cations, so they compare only between sites with like neighbours, and to about 0.03 electron. A positive imbalance makes Vzz more positive, but uneven p orbitals, which aren't counted, often outweigh it."]}, "run_times": {"this_property": ["r²SCAN single point with electric field gradients (10 atoms, 336 k-points): 9 s on 4 vCPUs (AMD EPYC).", "r²SCAN single point (10 atoms, 336 k-points): 40 s on 4 vCPUs (Intel Xeon).", "Together these used 3.3 vCPU-minutes."]}}